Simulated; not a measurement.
{"formula": "C15H9N", "space_group": "Fdd2", "property": "refractive index and optical absorption", "method": {"name": "r²SCAN+rVV10 by independent particles, moved to HSE06's gap, without excitons, local fields, phonons or spin–orbit coupling", "program": "dft", "known_error": "In our tests on three crystals of molecules or rare-gas atoms the refractive index was 6 to 9% too high, partly because their relaxed cells are denser than the measured ones."}, "notes": ["Local fields, which are strong in a molecule or a molecular ion, would lower the index most along its bonds, and can halve the birefringence.", "The onsets rest on HSE06's gap, which is too narrow in such crystals, and leave out excitons, which lower a real edge and so take back much of that error, or reverse it. In our two tests, that gap lay 0.3 and 0.4 eV above the measured edge of absorption.", "Coordinates of k are in the reciprocal axes of the conventional cell.", "The remaining notes are on the crystal's structure and ground state.", "In a crystal of molecules, the gap in r²SCAN+rVV10 was typically 35 to 45% narrower than by G₀W₀ in our tests."], "values": {"refractive_index_at_long_wavelengths": 1.97, "electronic_permittivity": 4.06, "refractive_index_at_589_nm": 2.11, "refractive_index_at_589_nm_by_polarisation": {"along a": 1.54, "along b": 1.9, "along c": 2.88}, "birefringence_at_long_wavelengths": 1.021, "birefringence_at_589_nm": 1.341, "abbe_number": 7.7, "onset_of_direct_absorption_at_1_per_μm_eV": 3.41, "onset_above_band_gap_eV": 0.46, "onset_of_direct_absorption_at_10_per_μm_eV": 3.41, "direct_absorption_at_589_nm_per_μm": 0, "efficiency_of_an_ideal_solar_cell_0.5_μm_thick_by_direct_absorption_percent": 1.2}, "structure": {"cell": {"a": 7.525, "b": 17.197, "c": 15.488}, "sites": [["C", "8a", 0, 0, 0], ["C", "8a", 0, 0, 0.0784], ["C", "8a", 0, 0, 0.1696], ["C", "8a", 0, 0, 0.351], ["C", "8a", 0, 0, 0.4426], ["C", "8a", 0, 0, 0.5207], ["C", "8a", 0, 0, 0.9088], ["C", "16b", 0.0174, 0.4301, 0.7158], ["C", "16b", 0.0183, 0.4301, 0.8049], ["C", "16b", 0.0289, 0.0651, 0.7723], ["C", "16b", 0.03, 0.0684, 0.8616], ["H", "8a", 0, 0, 0.5905], ["H", "16b", 0.0312, 0.3757, 0.6814], ["H", "16b", 0.034, 0.3757, 0.8393], ["H", "16b", 0.0536, 0.1232, 0.8941], ["H", "16b", 0.0539, 0.1177, 0.7356], ["N", "8a", 0, 0, 0.7271]], "relaxed_in": "r²SCAN+rVV10", "starting_structure": "a measured one from the Crystallography Open Database"}, "ground_state": {"method": "r²SCAN+rVV10", "program": "dft", "energy_above_hull_meV_per_atom": 345, "magnetic_order": "none"}, "notes_on_the_results": {"notes": ["Every transition is moved up by 0.65 eV, which makes the least direct gap 3.41 eV, as in HSE06. The band gap in HSE06 is 2.95 eV, and without phonons nothing is absorbed between the two.", "The transition across r²SCAN+rVV10's least direct gap, at the zone-boundary point k = (0, 1, 1), is allowed: its Kane energy 2|p|²/m is 3.40 eV, as a mean over polarisations (0.00 along a, 0.00 along b and 10 along c). Several states lie at each end, and the Kane energy is summed over those at one end.", "Some polarisation reaches 1 per μm at 3.41 eV, and at 4.09 eV all of them do, a spread of 0.68 eV. By axis, it is first reached at 3.49 eV along a, 4.09 eV along b and 3.41 eV along c. In between, the strongest absorption falls back to 0.00 per μm, at 3.82 eV.", "Up to 10 eV, the mean ε₂, smoothed by 0.1 eV, has peaks of 17 at 3.6 eV, 2.2 at 4.5 eV, 3.6 at 6.0 eV and 3.7 at 7.8 eV.", "The mean indices, the absorption, its onsets and the efficiency are from n and k averaged over the three principal polarisations, whose permittivities are the eigenvalues of the complex tensor. The electronic permittivity is the mean of those eigenvalues in the static limit, and so needn't be the mean index squared.", "Sunlight (AM1.5G) offers 2.2 mA/cm² above the band gap of 2.95 eV, of which a film 500 nm thick on a mirror, with no reflection at its front, absorbs 0.5 by direct transitions. With only the radiative loss of a perfect absorber with that gap, a film's efficiency would be 1.2%. With so indirect a gap a real film also absorbs with a phonon's help, as silicon does, and could be far more efficient.", "At photon energies where a polarisation has a negative ε₁ and an ε₂ under 0.05, it reflects light and hardly absorbs it, so its k counts as zero in the absorption, the onsets and the efficiency.", "The remaining notes are on the crystal's structure and ground state.", "Its volume ends 5% smaller than in the measured structure from which it began. The calculation leaves out thermal and zero-point expansion."]}, "run_times": {"this_property": ["HSE06 single point with band energies (50 atoms, 3×3×3 k-mesh, bands at 4 k-points): 41 s on 16 vCPUs (AMD EPYC).", "r²SCAN+rVV10 single point with independent-particle optics (50 atoms, 32 k-points, 16-point k-mesh for the optics, 195 bands, k·p interpolation between the k-points): 35 s on 16 vCPUs (AMD EPYC).", "r²SCAN+rVV10 single point with independent-particle optics (50 atoms, 32 k-points, 1 k-point for the optics, 71 empty bands): 33 s on 16 vCPUs (AMD EPYC).", "Together these used 29 vCPU-minutes."]}}